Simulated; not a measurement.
{"formula": "Hf2RhPt9", "space_group": "P4/mmm", "property": "orbital make-up of the electronic states", "method": {"name": "r²SCAN, with Löwdin's projections of the states", "program": "our DFT code", "known_error": "In our tests on 61 crystals, our DFT code and VASP agreed within 0.05 eV on a centre and 1 point on a share nine times in ten, but another choice of orbitals often changes a share by 10 to 60% of itself, and typically moves a centre by 0.1 eV, or by 0.3 for an early metal's d and 0.7 for a metal's p."}, "notes": ["Our DFT code projects the states on free atoms' orbitals, made orthogonal by Löwdin's method, and our own script averages over energy, so counts and shares are approximate.", "A shell's centre is the mean energy of the middle 80% of its filled states, over all its element's atoms, and its marks are the means around their 10% and 90% points. Its count includes its share of the bonds, so a formally empty shell has one too.", "Energies are from the Fermi level, and states are counted down to −12 eV, or −17 for Hf 5d. A shell may have gaps between its marks, so its centre is a mean and needn't be a level. Weight in a distant band can pull a mark far out, and the centre too.", "Densities of states are of both spins, and are converged to about 5%, except beside narrow peaks and in dips. Those at the Fermi level are averaged over about 0.1 eV, so beside a steep edge they take in its tail.", "The rest of the states lies in shells that aren't named, such as most elements' outer s, or in no orbital, as between the atoms. Most metals' empty p shells aren't projected on, so their neighbours' counts and shares take in part of that weight.", "These states are calculated without spin–orbit coupling, which would split Hf 5d and Pt 5d.", "The remaining notes are on the crystal's structure and ground state.", "The magnetic orders were compared without spin–orbit coupling, which is strong on Rh, and can change which is lowest.", "r²SCAN can give a metal moments that are too large, or that the real one lacks, and can choose the wrong order."], "values": {"filled_shells": {"Hf 5d": {"electrons_per_atom": 2.9, "centre_eV": -4.01, "lower_mark_eV": -6.6, "upper_mark_eV": -1.2}, "Rh 4d": {"electrons_per_atom": 8.2, "centre_eV": -2.38, "lower_mark_eV": -5.4, "upper_mark_eV": -0.3}, "Pt 5d": {"electrons_per_atom": 8.9, "centre_eV": -3.65, "lower_mark_eV": -6.0, "upper_mark_eV": -1.1}}, "states_at_the_fermi_level_per_eV_per_atom": 0.7, "mean_states_per_eV_per_atom_in_ranges_from_the_fermi_level": {"−1.5 to 0 eV": 0.85, "−0.3 to 0 eV": 0.9, "0 to 0.3 eV": 0.67, "0 to 1.5 eV": 0.34}, "shares_at_the_fermi_level_percent": {"Pt 5d": 63, "Rh 4d": 24, "Hf 5d": 5, "the rest": 8}, "states_at_the_fermi_level_per_eV_per_atom_of_its_element": {"Hf 5d": 0.21, "Rh 4d": 2.0, "Pt 5d": 0.59}}, "structure": {"cell": {"a": 3.976, "c": 11.959}, "sites": [["Hf", "2g", 0, 0, 0.3284], ["Rh", "1a", 0, 0, 0], ["Pt", "1c", 0.5, 0.5, 0], ["Pt", "2e", 0, 0.5, 0.5], ["Pt", "2h", 0.5, 0.5, 0.333], ["Pt", "4i", 0, 0.5, 0.166]], "relaxed_in": "r²SCAN", "starting_structure": "a calculated one from the Alexandria database"}, "ground_state": {"method": "r²SCAN", "program": "our DFT code", "energy_above_hull_meV_per_atom": 43, "magnetic_order": "antiferromagnetic"}, "notes_on_the_results": {"notes": ["Within 1.5 eV of the Fermi level the density of states, per eV and atom and averaged over about 0.1 eV, is highest (1.12) at −0.35 eV. Within 1.5 eV of the Fermi level it is lowest (0.13) at +1.15 eV."]}, "run_times": {"this_property": ["Our DFT code, r²SCAN single point with density of states (24 atoms, 225 k-points, 1,377-point k-mesh for the density of states, spin-polarised): 4.0 min on 16 vCPUs (Intel Xeon)."]}}